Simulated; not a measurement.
{"film": "amorphous InGaZnO₄ (cooled at 270 K/ps)", "defect": "one added H", "method": "Plane-wave PAW DFT in VASP 6.6.1, with the potentials In_d, Ga_d_GW, Zn, O and H, at 450 eV, in a periodic amorphous cell of about 72 metal atoms, made self-consistent at the one k-point (¼, ¼, ¼). Each run begins with a rough one in PBEsol, which in a charged cell gives a BRMIX warning, as it starts from neutral atoms. Every run is a single point at a structure that r²SCAN relaxed in our DFT code, in a cell that a learned potential had quenched. A defect's structure is a minimum from a search about one site. It needn't be the lowest there, nor its charge the stable one. The cell has one defect for about 100 O, and a uniform background cancels any charge. Its O are matched to the perfect film's by the least movement, which also names any vacant site, and a distance from the defect is from the nearest of that site and its H. The O K edge is the absorption of X-rays by one O's 1s electron, in the dipole approximation, as the mean of three polarisations. The cell is made self-consistent, without spin, with a whole 1s electron or half of one taken from that O and from the cell, in the meta-GGA r²SCAN or LAK. With that density held, the empty levels are found at four special k-points. A line's energy is its level, plus the cost in total energy of the whole hole in the same functional, plus one constant for each method, which puts crystalline ZnO's highest peak at 537.6 eV, the median of seven published spectra, which span 1.1 eV. Lines are Gaussians, 1 eV wide at half height, and there are no vibrations or excitations of a second electron. Everything is for 528 to 548 eV. The edge is where the cross-section first reaches 0.25 Mb, the mean energy is weighted by it, and a peak is a maximum that stands out by 3% of the highest. An initial-state shift is the depth of r²SCAN's 1s level with no hole, less the mean in the perfect cell. For that, the levels of the half of the atoms that lie furthest from the defect are aligned with the perfect cell's. The O is the hydroxyl's, or at a vacancy the one within 4 Å whose level the vacancy changes most, up or down. It's compared with the O at the same site of the perfect film. A film's spectrum would be the mean over all its O. The initial-state shifts aren't corrected for the charged defect's periodic images or background. In, Ga and Zn count as bonded to O within 2.65, 2.35 and 2.5 Å, and to H within 2.45, 2.2 and 2.25, and H to O within 1.3.", "film's_making": "The film is modelled by 8 cubic, periodic and stoichiometric cells of 168 atoms, with no surface and no hydrogen of their own. A learned potential cooled each from a melt, at 270 K/ps from 1,900 to 700 K, at no pressure. r²SCAN relaxed the cells to zero pressure, though a cube keeps a shear stress of about 1 GPa, and aged them: it put a vacancy (neutral, and +2) or a proton at each O, or a hydride beside each metal atom, relaxed, undid that and relaxed again, and kept any form that was over 0.04 eV lower with no O–O or metal–metal bond. A wider search can still find lower ones. A sputtered or ALD film isn't made so, and its structure may differ.", "known_errors": "At three sites in r²SCAN with a whole hole, a 3×3×3 mesh in place of the four k-points changed the cross-section by 1% on average, and moved the edge and peaks by at most 0.1 eV, though a faint peak can come or go. No larger cell was tried, and no second code has repeated a spectrum.", "lab_check": "Six measured peaks of crystalline β-Ga₂O₃, In₂O₃ and Mg(OH)₂ were compared with our nearest ones. On the scale that we had fixed beforehand, from the highest peaks of ZnO and MgO, r²SCAN's with a whole hole were 1.0 eV off on average, or 30% of the peaks' spacing, which misses our bar of 15%. That matched different peaks of MgO, so after seeing the spectra we set the scale here on ZnO alone. On it the miss is 0.5 eV (15%) with a whole hole in either functional, which is no fresh test. Half a hole does as well on the oxides, but gives no separate first peak in the hydroxide. The heights weren't checked, and we found no measured spectrum of a film like these or of a defect.", "series": "O K edges: added H atoms in amorphous InGaZnO₄ (cooled at 270 K/ps)", "cell": {"name": "cell 5, site 122", "atoms_with_no_defect": "In24 Ga24 Zn24 O96", "side_Å": 12.91, "film's_density_g/cm³": 5.75}, "charge": "+1", "hydrogen_is": "a hydroxyl", "atoms_within_4_Å_of_the_defect_or_described_below,_by_their_numbers_in_this_cell,_xyz_in_Å": "H 168: 0.00 0.00 0.00; O 132: -0.88 -0.39 -0.19; O 149: 1.57 0.88 0.68; Zn 64: -0.30 -2.40 -0.33; Zn 61: 0.40 2.50 0.72; In 15: -2.13 0.20 1.61; Ga 31: 2.80 0.73 -0.73; In 0: -1.22 -0.65 -2.67; O 122: 1.96 0.32 -2.29; O 131: 0.34 -2.06 -2.27; O 130: 0.96 -2.77 1.06; O 92: -1.09 2.26 1.88; O 80: -0.60 -0.03 3.21; Zn 53: 2.60 -1.88 1.01; Ga 33: 2.53 1.02 2.28; O 147: -2.80 -1.78 1.45; O 106: -2.01 1.25 -2.76; O 154: 3.53 -1.02 -0.56; O 134: 0.84 3.55 -0.75; In 20: 2.43 -1.80 -2.31; O 163: -3.32 -1.24 -1.75; O 77: -3.84 1.03 -0.05; O 138: 3.00 -0.72 2.52", "about_this_form": ["The film doesn't go back once this defect is undone, so its changes include a lasting rearrangement."], "O": "atom 132", "is": "a hydroxyl's O", "neighbours_(and_how_many_O_each_metal_has)": "Zn at 2.09 Å (4 O), In at 2.28 Å (6 O), In at 2.52 Å (6 O); H at 0.977 Å", "from_the_defect_Å": 0.98, "in_the_perfect_film": "Zn at 2.01 Å (4 O), Zn at 2.05 Å (4 O), Zn at 2.05 Å (4 O), In at 2.19 Å (6 O)", "moved_from_there_Å": 0.45, "initial-state_shift_in_r²SCAN_eV": 0.36, "of_which_the_change_from_the_perfect_film_eV": 0.58, "absorption_in_the_perfect_film": {"cross-section_in_Mb_at_every_0.5_eV_from_528_eV": {"r²SCAN, whole hole": "0.00 0.00 0.00 0.00 0.00 0.02 0.09 0.27 0.51 0.67 0.76 0.81 0.84 0.85 0.78 0.77 0.82 0.81 0.77 0.76 0.73 0.67 0.61 0.58 0.50 0.44 0.46 0.53 0.53 0.45 0.39 0.36 0.35 0.38 0.37 0.34 0.31 0.32 0.35 0.37 0.38", "r²SCAN, half a hole": "0.00 0.00 0.00 0.01 0.02 0.07 0.18 0.33 0.52 0.68 0.73 0.77 0.86 0.91 0.87 0.85 0.89 0.92 0.95 0.95 0.90 0.83 0.83 0.74 0.60 0.57 0.64 0.69 0.63 0.54 0.48 0.45 0.47 0.46 0.42 0.38 0.37 0.39 0.42 0.42 0.40", "LAK, whole hole": "0.00 0.00 0.00 0.00 0.01 0.03 0.12 0.31 0.54 0.70 0.78 0.81 0.83 0.79 0.72 0.74 0.80 0.78 0.74 0.72 0.69 0.64 0.58 0.55 0.48 0.42 0.45 0.51 0.51 0.44 0.39 0.36 0.35 0.38 0.37 0.32 0.30 0.31 0.35 0.37 0.37"}, "peaks_in_eV_(and_Mb)": {"r²SCAN, whole hole": "534.3 (0.86), 536.2 (0.83), 541.7 (0.54), 544.7 (0.38)", "r²SCAN, half a hole": "534.4 (0.91), 537.3 (0.96), 541.5 (0.69)", "LAK, whole hole": "534.0 (0.83), 536.1 (0.80), 541.7 (0.52), 544.6 (0.38)"}, "edge_eV": {"r²SCAN, whole hole": 531.46, "r²SCAN, half a hole": 531.25, "LAK, whole hole": 531.36}, "mean_energy_eV": {"r²SCAN, whole hole": 538.39, "r²SCAN, half a hole": 538.58, "LAK, whole hole": 538.35}}, "absorption_with_the_defect": {"cross-section_in_Mb_at_every_0.5_eV_from_528_eV": {"r²SCAN, whole hole": "0.00 0.00 0.00 0.00 0.00 0.00 0.00 0.01 0.05 0.17 0.37 0.50 0.61 0.77 0.89 0.98 1.01 0.95 0.89 0.91 1.03 1.12 1.15 1.07 0.82 0.59 0.45 0.39 0.36 0.34 0.33 0.33 0.34 0.39 0.39 0.36 0.35 0.34 0.34 0.32 0.30", "r²SCAN, half a hole": "0.00 0.00 0.00 0.00 0.00 0.00 0.01 0.03 0.09 0.23 0.36 0.47 0.56 0.60 0.66 0.72 0.79 0.81 0.78 0.84 0.97 1.04 1.11 1.26 1.42 1.25 0.89 0.66 0.54 0.49 0.46 0.44 0.49 0.50 0.45 0.44 0.43 0.42 0.39 0.36 0.34", "LAK, whole hole": "0.00 0.00 0.00 0.00 0.00 0.00 0.00 0.01 0.05 0.15 0.34 0.49 0.64 0.82 0.93 1.01 1.04 0.95 0.89 0.90 0.99 1.08 1.09 0.99 0.77 0.56 0.44 0.39 0.36 0.34 0.34 0.35 0.35 0.38 0.40 0.36 0.33 0.32 0.32 0.31 0.30"}, "peaks_in_eV_(and_Mb)": {"r²SCAN, whole hole": "535.9 (1.01), 539.0 (1.15), 544.8 (0.40)", "r²SCAN, half a hole": "540.0 (1.42), 544.3 (0.51)", "LAK, whole hole": "535.8 (1.04), 538.8 (1.09), 544.9 (0.41)"}, "edge_eV": {"r²SCAN, whole hole": 532.71, "r²SCAN, half a hole": 532.58, "LAK, whole hole": 532.76}, "mean_energy_eV": {"r²SCAN, whole hole": 538.98, "r²SCAN, half a hole": 539.6, "LAK, whole hole": 538.93}}, "change_from_the_perfect_film_eV": {"edge": {"r²SCAN, whole hole": 1.25, "r²SCAN, half a hole": 1.33, "LAK, whole hole": 1.41}, "mean energy": {"r²SCAN, whole hole": 0.58, "r²SCAN, half a hole": 1.02, "LAK, whole hole": 0.58}}, "run_times": ["r²SCAN ground state, with core levels and field gradients, in VASP, 2 runs (168 to 169 atoms): 610 to 804 s each on 16 vCPUs (AMD EPYC, Intel Xeon).", "r²SCAN single point with a core hole, and its absorption at that density, in VASP, 2 runs (168 to 169 atoms): 2,460 to 2,516 s each on 16 vCPUs (AMD EPYC, Intel Xeon).", "r²SCAN single point with half a core hole, and its absorption at that density, in VASP, 2 runs (168 to 169 atoms): 2,309 to 2,638 s each on 16 vCPUs (AMD EPYC).", "LAK single point with a core hole, and its absorption at that density, in VASP, 2 runs (168 to 169 atoms): 2,259 to 3,984 s each on 16 vCPUs (AMD EPYC).", "LAK ground state, with core levels and field gradients, in VASP, 2 runs (168 to 169 atoms): 729 to 914 s each on 16 vCPUs (AMD EPYC, Intel Xeon)."]}